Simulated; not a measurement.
{"formula": "KPO2F2", "space_group": "Pnma", "property": "large polarons", "method": {"name": "r²SCAN, by Fröhlich's model and Feynman's solution of it, from the band masses, the Born charges and the vibrations at Γ", "program": "dft", "known_error": "In our tests on six simple semiconductors and halides, the electrons' coupling lay within 20% of the value that follows from measurements in five (listed by Devreese, arXiv:cond-mat/0004497) and was half of it in CuCl (whose measured phonon we took from memory), and holes, edges of d or f bands and compounds of Pb, Bi or Po weren't tested."}, "notes": ["Masses are in electron masses, at the polar phonons' energy from each band edge, and α is the Fröhlich coupling. The model leaves out short-range forces, which can trap a carrier whatever its α.", "Here k is in the reciprocal vectors of the cell that is given.", "The remaining notes are on the crystal's structure and ground state.", "The gap in r²SCAN is typically 20 to 30% too narrow, by our tests."], "caution": "Some of these results are doubtful; see the notes after them.", "values": {"electron_frohlich_coupling": 5.23, "electron_polaron_binding_meV": 171, "electron_polaron_mass_m_e": 2.5, "hole_frohlich_coupling": null, "hole_polaron_binding_meV": null, "hole_polaron_mass_m_e": null, "mean_longitudinal_polar_phonon_meV": 30}, "structure": {"cell": {"a": 7.803, "b": 6.218, "c": 7.624}, "sites": [["K", "4c", 0.145, 0.25, 0.1396], ["P", "4c", 0.1012, 0.25, 0.6902], ["O", "8d", 0.1039, 0.0419, 0.7834], ["F", "4c", 0.2492, 0.25, 0.5501], ["F", "4c", 0.4479, 0.25, 0.9442]], "relaxed_in": "r²SCAN", "starting_structure": "a measured one from the Crystallography Open Database"}, "ground_state": {"method": "r²SCAN", "program": "dft", "energy_above_hull_meV_per_atom": 4, "magnetic_order": "none"}, "notes_on_the_results": {"notes": ["ε∞ is 2.02 and ε₀ is 5.05, and 1/ε∞ − 1/ε₀, as a mean over directions, is 0.295. The longitudinal polar modes that screen most lie between 14 and 109 meV. One mean stands for them only roughly.", "Electrons, at Γ: the conductivity mass is 0.57, and α uses ⟨√m⟩² = 0.57. Summed over the polar modes, α is 5.23, and with a mean phonon of 30 meV the length √(ħ/2mω) is 14.9 Å. The polaron is bound by 171 meV, and its mass is 2.5.", "Holes, at the zone-boundary point k = (0.5, 0, 0.5): the conductivity mass is 6.8, and α uses ⟨√m⟩² = 8.6, over 2 bands. Summed over the polar modes, α is 20.19, and with a mean phonon of 31 meV the length √(ħ/2mω) is 3.8 Å. The polaron is bound by 1420 meV, and its mass is 120000. With the band's anisotropy, the coupling is taken to add to the polaron's mass as α = 30.75 would in a round band. The bands' mixing, which is left out, would make the polaron heavier. By direction and band, the masses run from about 2.9 to 110 or more, so one mass stands for them only roughly. The polaron's binding and mass are unsure, since so strongly coupled a carrier may well trap itself and hop, which a large polaron's model doesn't describe. None of these numbers for the holes counts as a value, since in r²SCAN another valley at a point near k = (0, 0, 0.36), or a flat stretch of the band, lies within 0.05 eV of their edge, and the model leaves that out.", "The lowest vibration at Γ, at 21 cm⁻¹, is too near zero to tell whether the crystal would distort."]}, "run_times": {"this_property": ["r²SCAN DFPT Γ-point phonons, permittivity and Born charges with their ground state (24 atoms, 36 k-points, further k-points of its own for the field's response): 50 s on 16 vCPUs (AMD EPYC).", "r²SCAN single point with band energies, 2 runs (24 atoms, 36 k-points, bands at 56 k-points): 8 to 12 s each on 16 vCPUs (Intel Xeon).", "r²SCAN single point with band energies (24 atoms, 36 k-points, bands at 7 k-points): 24 s on 4 vCPUs (Intel Xeon).", "Together these used 20 vCPU-minutes."]}}